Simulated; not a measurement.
{"formula": "Cs2Cd3Te4", "space_group": "Ibam", "property": "relaxed structure and ground state", "method": {"name": "r²SCAN0", "program": "dft", "in_general": "The crystal is relaxed with density functional theory in a plane-wave PAW code, using r²SCAN0, a hybrid of r²SCAN with a quarter of exact exchange, with spin. DFT starts from a learned potential's guess (PET-MAD or PET-OMat) where that lies near the starting structure, and from the starting structure too where the guess goes far. A few collinear magnetic orders are tried wherever a moment survives, and the relaxation keeps the starting symmetry unless such an order lowers it. All this is at 0 K, for perfectly ordered crystals, without zero-point energy, spin–orbit coupling, a Hubbard U or long-range dispersion forces. Here r²SCAN relaxes each crystal first and searches its magnetic orders. r²SCAN0 then relaxes it again on a coarser k-mesh, and its energy is corrected to the usual mesh by the change that r²SCAN shows between the two. In HSE06, where we tested it, that leaves an error of about 2 meV per atom in an insulator, and up to 20 in a metal. Where both functionals give a crystal no moments and a gap of over 0.15 eV, and r²SCAN shows that the coarser mesh displaces its structure, that is corrected in the same way.", "caveats": ["Spin–orbit coupling, which is left out, may narrow this gap. In our tests on 257 tellurides, pooled over methods from PBE and r²SCAN to hybrids and G₀W₀, it took 0.2 eV off the gap in the median, and up to 0.6."]}, "values": {"volume_Å3_per_atom": 39.16, "density_g_per_cm3": 5.25, "formation_energy_eV_per_atom": -0.98, "band_gap_eV": 3.42, "least_direct_gap_eV": 3.42, "magnetic_order": "none"}, "structure": {"cell": {"a": 6.802, "b": 13.221, "c": 15.676}, "sites": [["Cs", "8j", 0.2307, 0.3782, 0], ["Cd", "4a", 0, 0, 0.25], ["Cd", "8g", 0, 0.2735, 0.25], ["Te", "16k", 0.2232, 0.8683, 0.3565]], "relaxed_in": "r²SCAN0", "starting_structure": "a measured one from the Crystallography Open Database", "before_relaxation": {"space_group": "Ibam", "cell": {"a": 6.667, "b": 13.01, "c": 15.39}, "sites": [["Cs", "8j", 0.2312, 0.378, 0], ["Cd", "4a", 0, 0, 0.25], ["Cd", "8g", 0, 0.2719, 0.25], ["Te", "16k", 0.2264, 0.8697, 0.3593]]}}, "measured": ["Measured at an unlisted temperature: a = 6.667 Å, b = 13.010 Å and c = 15.390 Å (Narducci and Ibers, Journal of Alloys and Compounds 306, 170, 2000; COD 1521662). The relaxed volume is 5.6% larger. In the measured cell, the relaxed fractional coordinates put every atom within 0.06 Å of its measured place."], "notes_on_the_results": {"notes": ["Relaxed Cs₂Cd₃Te₄: space group Ibam, 18 atoms in the primitive cell, 39.16 Å³ per atom, 5.25 g/cm³", "Neighbours: Cs has 8 Te at 3.96 to 4.12 Å [CsTe₈ cube]. Cd1 has 4 Te at 2.85 Å [CdTe₄ tetrahedron, angles 105 to 116°]. Cd2 has 4 Te (2 at 2.81 and 2 at 2.93 Å) and 2 Cd at 3.46 Å [CdTe₄ tetrahedron, angles 101 to 127°]. Te has 3 Cd (1 at 2.81, 1 at 2.85 and 1 at 2.93 Å) and 4 Cs at 3.96 to 4.12 Å.", "Formation energy: −0.980 eV per atom, from bcc Cs (space group Im-3m), hcp Cd (space group P6_3/mmc) and trigonal Te (space group P3_121).", "Magnetism: no moments.", "r²SCAN had relaxed the crystal to 39.45 Å³ per atom.", "Band gap (r²SCAN0): 3.42 eV, direct, at Γ. Spin–orbit coupling, which is left out, may narrow this gap. In our tests on 257 tellurides, pooled over methods from PBE and r²SCAN to hybrids and G₀W₀, it took 0.2 eV off the gap in the median, and up to 0.6. On this structure r²SCAN's gap is 2.21 eV, and direct."]}, "run_times": {"this_calculation": ["r²SCAN single point, 2 runs (18 atoms): 25 s (16 k-points) and 1.8 min (24 k-points, spin-polarised) on 4 vCPUs (Intel Xeon).", "r²SCAN single point (18 atoms, 72 k-points): 21 s on 16 vCPUs (Intel Xeon).", "r²SCAN relaxation, 2 runs (18 atoms): 9 s (72 k-points, 2 steps) and 13 s (24 k-points, 5 steps) on 16 vCPUs (AMD EPYC).", "r²SCAN0 relaxation (18 atoms, 16 k-points, 4 steps): 5.6 min on 32 vCPUs (Intel Xeon).", "r²SCAN single point with band energies (18 atoms, 24 k-points, bands at 29 k-points): 15 s on 16 vCPUs (Intel Xeon).", "r²SCAN single point with band energies (18 atoms, 24 k-points, bands at 4 k-points): 29 s on 4 vCPUs (Intel Xeon).", "r²SCAN0 single point with band energies (18 atoms, 24 k-points, bands at 1 k-point): 62 s on 32 vCPUs (AMD EPYC).", "Together these used 4.0 vCPU-hours."]}}